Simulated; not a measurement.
{"formula": "TcAl6", "space_group": "Cmcm", "property": "plasma frequency and Fermi velocity", "method": {"name": "r²SCAN", "program": "The DFT code and BoltzTraP2 26.3.1", "known_error": "In our tests on 28 metals, its plasma frequencies missed the measured ones by 13% in the median and were mostly too high, most of all in the magnets Fe and FeSn, at 1.7 and 2.6 times the measured."}, "notes": ["BoltzTraP2 interpolated the bands from 414 irreducible k-points. The sums over the Fermi surface are at 300 K, without spin–orbit coupling. The plasma frequency is Drude's, unscreened. All electrons are taken to have one mean free path λ, which isn't calculated. Correlations that make electrons heavier are left out."], "values": {"plasma_frequency_eV": 3.27, "rms_fermi_velocity_1e5_m_per_s": 5.46, "resistivity_times_mean_free_path_1e-16_ohm_m2": 27.5, "lowest_plasma_frequency_eV": 2.48, "highest_plasma_frequency_eV": 3.72, "resistivity_times_mean_free_path_along_best_axis_1e-16_ohm_m2": 22.4, "resistivity_times_mean_free_path_along_worst_axis_1e-16_ohm_m2": 47.0}, "structure": {"cell": {"a": 7.585, "b": 6.549, "c": 8.958}, "sites": [["Tc", "4c", 0, 0.0423, 0.25], ["Al", "8e", 0.1761, 0, 0], ["Al", "8f", 0, 0.3652, 0.1002], ["Al", "8g", 0.1815, 0.7083, 0.25]], "relaxed_in": "r²SCAN", "starting_structure": "a calculated one from the Materials Project"}, "ground_state": {"method": "r²SCAN", "program": "dft", "energy_above_hull_meV_per_atom": 14, "magnetic_order": "none"}, "notes_on_the_results": {"notes": ["The plasma frequency is 3.72 eV along b, 3.47 along c and 2.48 along a, with a root mean square of 3.27. On their own k-mesh, these sums have 0.22 states per eV and atom at the Fermi level.", "The resistivity times λ is 22.4 × 10⁻¹⁶ Ω m² along b, 23.3 along c and 47.0 along a, with a harmonic mean of 27.5."]}, "run_times": {"this_property": ["r²SCAN single point with band energies, 5 runs (14 atoms, 216 k-points): from 7 s (bands at 69 k-points) to 19 s (bands at 320 k-points) on 16 vCPUs (AMD EPYC), summing to 65 s.", "BoltzTraP2, band interpolation and Boltzmann transport, 3 runs (14 atoms, 5 bands): from 4 s (69 irreducible k-points) to 4 s (414 irreducible k-points) on 4 vCPUs (Intel Xeon), summing to 12 s.", "Together these used 18 vCPU-minutes."]}}